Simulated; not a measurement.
{"fragment": "SiH2I2", "formula": "SiH2I2", "face": "NbSi₂(10-12)", "about": "Part of a network of reactions for the thermal atomic layer deposition of NbSi2 on itself. The slab was cut from the crystal at rev-vdW-DF2's lattice (a = 4.810, c = 6.607 Å), and is 7.6 Å thick, with its lowest 52% of atoms held and Si outermost. In rev-vdW-DF2 it had the lowest surface energy, by only 1 to 3%, of 24 endings of 6 low-index faces that aren't polar, each in its smallest cell, at chemical potentials midway between those of the film's equilibria with its two neighbouring solids. In rev-vdW-DF2's tests of this slab with Cl, CO and an adatom, a finer k-mesh than the energies' moved an energy of adsorption by up to 0.006 eV (0.5%), a wider cell (where the site was the same) by 0.01 eV (1.0%), and more held layers by 0.03 eV (2.5%), where the percentages are of those energies' mean size.", "method": "Plane-wave PAW DFT. rev-vdW-DF2 made the structures and vibrations, from starts that learned potentials proposed, and r²SCAN+rVV10, optB88-vdW and RPBE are single points on those structures. optB88-vdW is close kin to rev-vdW-DF2, so their agreement shows little, and RPBE has no dispersion, so it binds large fragments too weakly. A star marks what is adsorbed. Each fragment is alone in its cell on a clean face, where a film that grows is crowded and rough. Energies are electronic, with no zero-point energy unless they say so. The slab is Nb27Si60, with its lowest 45 atoms held, in a cell of 1.53 nm² by 25 Å, with a dipole correction. Its k-mesh is 2×2 shifted for structures and 3×3 shifted for energies, which are extrapolated from a Gaussian smearing of 0.2 eV. Each energy had a search for lower electronic states. rev-vdW-DF2's also tested for a magnet, and the other methods have spin only where it found one. Free molecules and solids were relaxed in rev-vdW-DF2 too, in cells and meshes of their own, and each method has one cutoff for them and the slab. Atoms count as bonded within 1.22 times the sum of their covalent radii plus 0.1 Å, and hollows of different stacking aren't told apart. Wavenumbers are with the slab held still, so by the reduced mass the stretch of a bond to one of its atoms is too low, by up to about half where that atom is much the lighter.", "search": "The learned potential PET-MAD relaxed 112 starts, which were made by bringing the free molecule down onto the face, and as that could put its centre on the slab, 48 more that were docked. It then tried 64 changes to the lowest. Another learned potential relaxed 144 more starts. DFT relaxed 5 of the proposed structures.", "known_errors": ["Against 9 binding energies of H, O and small molecules on Ru, Rh and Ir, derived from measurements, the mean absolute error was 0.33 eV (29% of the mean size) in rev-vdW-DF2, 0.49 (43%) in r²SCAN+rVV10, 0.33 (29%) in optB88-vdW and 0.29 (25%) in RPBE. In rev-vdW-DF2, all of them were too strong. RPBE's error is mostly that of NH₃ and two alkanes, which it binds too weakly or not at all. In rev-vdW-DF2, 7 differences between them of over 0.2 eV (0.61 on average) were 25% off, and 100% had the right sign. So rev-vdW-DF2 missed our pass mark (0.2 eV and 25%, with differences under 50% off and 85% right in sign). Trends between faces are barely tested. No measured case had a halogen, a precursor or a large ligand, or was on Mo or a compound.", "A random 75 early fragments were searched again, about three times as hard and from another seed. In rev-vdW-DF2 that found a state over 0.1 eV lower (3% of a mean formation energy) in 6 of them, by at most 0.8 eV. The larger ones among them had had about 50 to 65 starts on PET-MAD, where later ones have 112."], "first_starts_that_became_something_else_on_PET-MAD": {"SiHI* + H* + I*": 18, "SiHI2* + H*": 8, "SiH2I* + I*": 3}, "adsorption_energy_eV": {"reaction": "SiH2I2(g) → SiH2I2*", "rev-vdW-DF2": -1.57, "r²SCAN+rVV10": -1.6, "optB88-vdW": -1.5, "RPBE": -0.36, "range": "1.24 eV, 99% of their mean size (0.10 eV without RPBE)", "signs": "agree"}, "formation_energy_eV": {"reaction": "2 HI(g) + SiH4(g) → SiH2I2* + 2 H2(g)", "rev-vdW-DF2": -2.9, "r²SCAN+rVV10": -3.01, "optB88-vdW": -2.87, "RPBE": -1.59, "range": "1.42 eV, 55% of their mean size (0.14 eV without RPBE)", "signs": "agree"}, "desorption": {"about": "Whole, by detailed balance with an ideal gas, assuming that every collision sticks with no barrier, on 15 sites a nm². It may react sooner. The adsorbate's atoms vibrate harmonically on a rigid slab, with imaginary modes and those under 50 cm⁻¹ raised to that, which understates the entropy of what is loosely bound.", "°C": [200, 300, 400], "rev-vdW-DF2_zero_point_change_on_adsorbing_eV": -0.01, "free_energy_of_adsorption_at_10_Pa_eV": {"rev-vdW-DF2": [-0.27, -0.02, 0.24], "r²SCAN+rVV10": [-0.31, -0.05, 0.2], "optB88-vdW": [-0.21, 0.05, 0.3]}, "log10_rate_constant_per_s": {"rev-vdW-DF2": [0.8, 3.5, 5.4], "r²SCAN+rVV10": [0.4, 3.2, 5.1], "optB88-vdW": [1.5, 4.1, 5.9], "range": [1.1, 0.9, 0.8]}, "unbound_at_this_structure_or_too_weakly_bound_for_a_rate_in": ["RPBE"]}, "in_rev-vdW-DF2": {"bonded": "I to 2 Nb and 1 Si; Si to 1 Si; I to 1 Nb", "bonds_to_the_slab_Å": {"I1–Nb(s)": [3.0, 3.06], "I1–Si(s)": [3.12], "Si2–Si(s)": [2.35], "I5–Nb(s)": [3.12]}, "own_bonds_Å": {"I1–Si2": 3.12, "Si2–H3": 1.49, "Si2–H4": 1.49, "Si2–I5": 2.59}, "bader_charge_e": -0.54, "bader_charges_e": {"I1": -0.38, "Si2": 1.55, "H3": -0.63, "H4": -0.63, "I5": -0.46}, "work_function_eV": {"clean": 4.98, "with_it": 4.63}, "d_band_centre_of_the_bonded_atoms_when_clean_eV": 0.63, "largest_move_of_a_slab_atom_Å": 0.2, "wavenumbers_cm-1": "34 45 57 66 75 86 94 235 289 378 635 679 849 2121 2155", "poses_and_their_eV_above_it_on_the_structures_mesh": [["I to 2 Nb and 1 Si; Si to 1 Si; I to 1 Nb", 0.0], ["I to 1 Nb; Si to 1 Si; I to 1 Nb and 1 Si", 0.23]], "structure_Å": "I1 0.00 0.00 1.54; Si2 2.65 1.47 2.28; H3 1.79 2.55 2.85; H4 2.82 0.35 3.25; I5 4.98 2.58 2.39; Nb(s) 0.15 1.54 -1.11; Nb(s) 1.51 -1.31 -0.70; Si(s) -2.36 0.46 -0.45; Si(s) 2.56 1.06 -0.03; Nb(s) 4.86 2.28 -0.72"}, "doubts": ["Some of these results are doubtful; see the notes after them."], "notes_on_the_results": {"doubts": ["In DFT 3 of its 5 starts didn't stay whole, and the lowest of those became SiHI* + H* + I*, so this minimum may be a high and short-lived one, whose energy is no guide to how strongly the face binds it."]}, "run_times": ["a search for a fragment's poses with the learned potential PET-MAD (92 atoms): 843 s on 16 vCPUs (AMD EPYC).", "relaxations with a learned potential, and not DFT (92 atoms): 12 s on one shared H100.", "rev-vdW-DF2 relaxation of a slab, 6 runs (87 to 92 atoms): 33 to 144 s each on 16 vCPUs (AMD EPYC).", "rev-vdW-DF2 single point on a slab, with a search for lower electronic states, 3 runs (87 to 92 atoms): 16 to 195 s each on 16 vCPUs (AMD EPYC).", "r²SCAN+rVV10 single point on a slab, with a search for lower electronic states, 2 runs (87 to 92 atoms): 89 to 110 s each on 16 vCPUs (AMD EPYC).", "optB88-vdW single point on a slab, with a search for lower electronic states, 2 runs (87 to 92 atoms): 48 to 61 s each on 16 vCPUs (AMD EPYC).", "RPBE single point on a slab, with a search for lower electronic states, 2 runs (87 to 92 atoms): 24 to 42 s each on 16 vCPUs (AMD EPYC).", "rev-vdW-DF2 force constants of an adsorbate by finite differences in the DFT code (92 atoms): 798 s on 16 vCPUs (Intel Xeon)."]}